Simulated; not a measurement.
{"formula": "NbVO4", "space_group": "Cmm2", "property": "effective masses", "method": {"name": "r²SCAN+U without spin–orbit coupling or phonons, as the bare bands' conductivity masses, averaged over each edge's carriers at 300 K", "program": "The DFT code and BoltzTraP2 26.3.1"}, "notes": ["A carrier's mass is the harmonic mean over directions.", "The distance to the next band is the least at one k-point, among the states within 0.1 eV of the edge.", "The masses are averaged over magnetic domains.", "The moments are held in their order, which a real crystal may have lost at 300 K. Another order, even of nearly the same energy, can halve or double a heavy mass.", "These masses can depend strongly on the U, and with the same U two codes differed by a quarter in one of our tests. Real carriers in such a crystal may hop as small polarons, which are left out.", "The remaining notes are on the crystal's structure and ground state.", "In our tests on oxides, the gap in r²SCAN with a U missed measured ones by 0.5 eV on average, and was about as often too wide as too narrow.", "r²SCAN+U can choose the wrong magnetic order, or give one to a crystal that really has none."], "caution": "Some of these results are doubtful; see the notes after them.", "values": {"electron_mass_mₑ": 1.0, "electron_masses_by_direction_mₑ": {"along b": 0.58, "along c": 0.89, "along a": 6.2}, "electron_density_of_states_mass_mₑ": 1.4, "effective_density_of_conduction_states_at_300_K_per_cm3": 4e+19, "distance_to_the_next_conduction_band_of_its_spin_eV": 0.3, "hole_mass_mₑ": 3.2, "hole_masses_by_direction_mₑ": {"along a": 1.9, "along c": 4.5, "along b": 5.1}, "hole_density_of_states_mass_mₑ": 3.1, "effective_density_of_valence_states_at_300_K_per_cm3": 1.4e+20, "distance_to_the_next_valence_band_of_its_spin_eV": 0.25}, "structure": {"cell": {"a": 6.504, "b": 6.677, "c": 3.077}, "sites": [["Nb", "2a", 0, 0, 0], ["V", "2b", 0, 0.5, 0.4561], ["O", "4d", 0.3003, 0, 0.9463], ["O", "4e", 0, 0.1953, 0.4558]], "relaxed_in": "r²SCAN+U (U = 1 eV on V)", "starting_structure": "a calculated one from the Materials Project"}, "ground_state": {"method": "r²SCAN+U", "program": "dft", "energy_above_hull_meV_per_atom": 34, "magnetic_order": "antiferromagnetic"}, "notes_on_the_results": {"notes": ["The gap of these bands, 0.85 eV, is well under HSE06's, 1.90, but HSE06 can overstate the gaps of such compounds, so either may be the nearer.", "The magnetic cell is twice as large as the crystal's primitive cell. That folds the bands, so the next band can be the same one, brought from another wavevector.", "The remaining notes are on the crystal's structure and ground state.", "The crystal lies 34 meV per atom above another structure of this formula, one from OQMD in space group C2/m."], "on_the_method": {"known_error": "We have no test on magnets or on bands as narrow as its holes', whose masses depend strongly on the functional and the U, and whose real carriers often hop as small polarons."}}, "run_times": {"this_property": ["r²SCAN+U single point with band energies, 5 runs (12 atoms, 288 k-points, spin-polarised): from 27 s (bands at 263 k-points) to 32 s (bands at 293 k-points) on 16 vCPUs, summing to 2.4 min.", "BoltzTraP2, band interpolation and Boltzmann transport (12 atoms, 10 bands, 637 irreducible k-points): 11 s on 4 vCPUs (Intel Xeon).", "Together these used 39 vCPU-minutes."]}}